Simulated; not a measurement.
{"formula": "Ba3Au2Zn2", "space_group": "Immm", "property": "Bader charges", "method": {"name": "r²SCAN, with Bader's analysis of the density", "program": "our DFT code", "known_error": "In our tests on over 100 crystals, our DFT code's and VASP's mean charges of an element differed by 0.01 e in the median, and by about 0.3 e at most, in perchlorates, where our DFT code's match a calculation with all the electrons."}, "notes": ["Sites are numbered by element in the order of the structure's list, and are given only where an element's atoms differ by 0.05 e or more.", "A Bader charge is not an oxidation state: in a salt it's usually smaller, and in an alloy it also counts how the atoms share the space.", "Our own script averages the atoms' charges, and gives any maximum of the density on a bond between two like atoms of a non-metal or metalloid to those atoms.", "Electrons between the atoms, as in an electride, count as an atom's unless the density has a maximum there.", "The values leave out spin–orbit coupling."], "structure": {"cell": {"a": 4.653, "b": 4.594, "c": 20.683}, "sites": [["Ba", "2a", 0, 0, 0], ["Ba", "4j", 0.5, 0, 0.3172], ["Au", "4j", 0.5, 0, 0.1336], ["Zn", "4i", 0, 0, 0.4364]], "relaxed_in": "r²SCAN", "starting_structure": "a calculated one from the Alexandria database"}, "values": {"mean_charges_e": {"Ba": 1.16, "Au": -1.4, "Zn": -0.34}, "charges_of_unlike_sites_e": {"Ba1": 1.21, "Ba2": 1.14}, "mean_basin_volumes_Å3": {"Ba": 31.3, "Au": 39.2, "Zn": 24.3}}, "ground_state": {"method": "r²SCAN", "program": "our DFT code", "energy_above_hull_meV_per_atom": 16, "magnetic_order": "none"}, "run_times": {"this_property": ["Our DFT code, r²SCAN single point with Bader charges (7 atoms, 432 k-points): 26 s on 4 vCPUs (AMD EPYC)."]}}